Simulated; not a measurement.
{"formula": "NbSbO4", "space_group": "P-1", "property": "spin–orbit splittings at the band edges", "method": {"name": "r²SCAN with spin–orbit coupling", "program": "dft", "known_error": "In our tests on 11 semiconductors with no atom heavier than tellurium, r²SCAN's split-off energies were typically 5% under the measured ones (in Carrier and Wei, arXiv:cond-mat/0403409), while its gaps are usually too narrow, and its spin splittings have had only one test against measurement (Sakano et al., arXiv:1205.3005)."}, "notes": ["The bands, and so the gap, were made self-consistent with spin–orbit coupling, with no atom moved.", "The crystal has an inversion, which with time reversal keeps every level twofold, so no band's spins are split.", "Coordinates of k are in the reciprocal axes of the conventional cell.", "The remaining notes are on the crystal's structure and ground state.", "The gap in r²SCAN is typically 20 to 30% too narrow, by our tests."], "structure": {"cell": {"a": 5.472, "b": 7.614, "c": 8.249, "alpha": 102.81, "beta": 90.43, "gamma": 93.5}, "sites": [["Nb", "2i", 0.2205, 0.3424, 0.1753], ["Nb", "2i", 0.2418, 0.327, 0.6759], ["Sb", "2i", 0.2415, 0.8866, 0.1545], ["Sb", "2i", 0.2761, 0.8449, 0.6507], ["O", "2i", 0.0024, 0.9043, 0.8165], ["O", "2i", 0.0516, 0.8338, 0.3464], ["O", "2i", 0.081, 0.5526, 0.7459], ["O", "2i", 0.185, 0.3136, 0.9535], ["O", "2i", 0.2689, 0.3267, 0.4593], ["O", "2i", 0.4391, 0.545, 0.2317], ["O", "2i", 0.4355, 0.099, 0.6802], ["O", "2i", 0.4622, 0.1485, 0.1704]], "relaxed_in": "r²SCAN", "starting_structure": "a guess, made by putting other elements into another crystal's structure, and relaxing or resizing it with learned potentials"}, "values": {"r²SCAN_gap_without_the_coupling_eV": 2.7, "r²SCAN_gap_with_the_coupling_eV": 2.69, "valence_top_at": "Γ", "conduction_bottom_at": "near k = (0.04, −0.17, 0.46)", "valence_spin_splitting_meV": 0, "valence_spin_splitting_coefficient_α_eV_Å": 0, "conduction_spin_splitting_meV": 0, "conduction_spin_splitting_coefficient_α_eV_Å": 0}, "measured": ["Measured on SbNbO4 (Pna21): band gap 3.12 eV (powder).", "Measured on NbSbO4 (Pna21): band gap 3.1 eV (powder, diffuse reflectance).", "Measured on SbNbO4 (Pna21): band gap 3.1 eV (powder)."], "ground_state": {"method": "r²SCAN", "program": "dft", "energy_above_hull_meV_per_atom": 42, "magnetic_order": "none"}, "notes_on_the_results": {"notes": ["Without the coupling, neither edge is a threefold level that lies clear of the other bands, so no split-off energy is given.", "The remaining notes are on the crystal's structure and ground state.", "The crystal lies 42 meV per atom above another structure of this formula, a measured one (COD 1530606) in space group Pna2_1."]}, "run_times": {"this_property": ["r²SCAN+SOC single point with band energies (24 atoms, 30 k-points, with a search for the band edges over many further k-points): 23 s on 16 vCPUs (AMD EPYC)."]}}